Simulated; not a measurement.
{"formula": "MgAg7Zn2Sb2", "space_group": "Cmmm", "property": "optical response and colour of a metal", "method": {"name": "r²SCAN", "program": "dft", "known_error": "In our tests on 21 metals, its reflectance near 633 nm missed the measured one by 4 percentage points in the median, but by 19 to 28 in copper, TiN and AuAl₂, and in an earlier test by 38 in VN."}, "notes": ["The spectrum is that of independent particles, without local fields or spin–orbit coupling. The free electrons' damping isn't calculated, but taken as 0.1 eV. The transitions between bands are smeared by 0.1 eV, and their lifetimes, which would smooth peaks and dips, are left out.", "A reflectance is a flat surface's at normal incidence, and the colour is that of its mirror reflection in daylight. They and ε are means over polarisations. The film is free-standing and has that mean ε, and the sunlight is AM1.5G. The sphere is far smaller than the wavelength, and a value for a range is a mean over photon energy.", "r²SCAN puts the filled d bands of Ag too high, so any transitions from them begin too low, in a true metal by some tenths of an eV.", "The lowest plasmon is taken as the first energy at which ε₁ rises through zero with an ε₂ under 2, or under 5 if that zero is sharp. The strongest peak of energy loss can lie far higher. Over 8 eV ε₁ often grazes zero, so the plasmon can be many eV wide, and another zero could have counted. Its energy hasn't been tested against measurement."], "structure": {"cell": {"a": 5.818, "b": 5.889, "c": 13.189}, "sites": [["Mg", "2a", 0, 0, 0], ["Ag", "2b", 0.5, 0, 0], ["Ag", "4h", 0.264, 0, 0.5], ["Ag", "8m", 0.25, 0.25, 0.1566], ["Zn", "4l", 0, 0.5, 0.3182], ["Sb", "4k", 0, 0, 0.3191]], "relaxed_in": "r²SCAN", "starting_structure": "a calculated one from the Alexandria database"}, "values": {"unscreened_plasma_energy_of_free_electrons_eV": 5.18, "least_unscreened_plasma_energy_over_polarisations_eV": 4.77, "polarisation_of_plasmon_and_onset": "along a", "lowest_plasmon_eV": 10.49, "interband_onset_eV": null, "reflectance_percent": {"450 nm": 64, "550 nm": 65, "633 nm": 66, "650 nm": 66}, "permittivity_at_633_nm": {"ε1": -10, "ε2": 22}, "interband_ε2": {"0.5 eV": 68, "0.75 eV": 65, "1 eV": 48, "1.25 eV": 34, "1.5 eV": 27, "2 eV": 22, "3 eV": 11, "5 eV": 4.1}, "plasmonic_quality_−ε1/ε2_at_633_nm": 0.45, "colour_CIELAB": {"L*": 84, "a*": 1, "b*": 0, "C*": 1}, "sunlight_absorbed_by_an_opaque_piece_percent": 31, "daylight_through_a_10_nm_film_percent": 21, "width_of_hyperbolic_range_eV": 0.0, "absorption_of_a_small_sphere_in_water_um2_per_um3": {"400 to 700 nm": 15, "700 to 1350 nm": 3.9}, "mean_interband_ε2_from_800_to_2500_nm": 48}, "ground_state": {"method": "r²SCAN", "program": "dft", "energy_above_hull_meV_per_atom": 120, "magnetic_order": "none"}, "notes_on_the_results": {"notes": ["The free electrons' plasma energy is 5.18 eV (5.6 along a, 5.1 along b and 4.8 along c). The plasmon is given for light polarised along a, where the crystal conducts best. With the transitions between bands, the lowest plasmon lies at 10.49 eV, where that polarisation's ε₁ rises through zero and ε₂, with the free electrons' part, is 1.2.", "For light polarised along a, the ε₂ of the transitions between bands is already over 1 at 0.3 eV, the lowest energy that is looked at, so no onset is given. A clear window, in which it stays under 1 just above the plasmon, is looked for only where the plasmon lies under 5 eV.", "At 633 nm, depending on the polarisation, it reflects 68% along a, 65% along b and 63% along c, a contrast of 5 points.", "The absorption of a small sphere of it in water has no strong, clear peak between 0.5 and 5 eV, but rises to 124 μm² per μm³ by 5 eV. The sphere's plasmon needs ε₁ near −3.5 and a small ε₂."]}, "run_times": {"this_property": ["r²SCAN single point with independent-particle optics (12 atoms, 256 k-points, 128-point k-mesh for the optics, 167 bands, k·p interpolation between the k-points): 4.7 min on 4 vCPUs (Intel Xeon)."]}}